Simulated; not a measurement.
{"formula": "C12H12N2O4S2", "space_group": "C2/c", "property": "orbital make-up of the electronic states", "method": {"name": "r²SCAN+rVV10, with Löwdin's projections of the states", "program": "our DFT code", "known_error": "In our tests on 61 crystals, our DFT code and VASP agreed within 0.05 eV on a centre and 1 point on a share nine times in ten, but another choice of orbitals often changes a share by 10 to 60% of itself, and typically moves a centre by 0.1 eV, or by 0.3 for an early metal's d and 0.7 for a metal's p."}, "notes": ["Our DFT code projects the states on free atoms' orbitals, made orthogonal by Löwdin's method, and our own script averages over energy, so counts and shares are approximate.", "A shell's centre is the mean energy of the middle 80% of its filled states, over all its element's atoms, and its marks are the means around their 10% and 90% points. Its count includes its share of the bonds, so a formally empty shell has one too.", "Energies are from the valence-band top, and states are counted down to −12 eV. A shell may have gaps between its marks, so its centre is a mean and needn't be a level. Weight in a distant band can pull a mark far out, and the centre too.", "The shares of the highest filled and the lowest empty state are means over any states that are degenerate with them. Those within 0.3 eV can differ, since a flatter band nearby can outweigh that state.", "The rest of the states lies in shells that aren't named, such as most elements' outer s, or in no orbital, as between the atoms.", "The remaining notes are on the crystal's structure and ground state.", "In a crystal of molecules, the gap in r²SCAN+rVV10 was typically 35 to 45% narrower than by G₀W₀ in our tests."], "caution": "Some of these results are doubtful; see the notes after them.", "structure": {"cell": {"a": 18.848, "b": 8.288, "c": 8.497, "beta": 97.09}, "sites": [["C", "4e", 0, 0.075, 0.25], ["C", "4e", 0, 0.4121, 0.25], ["C", "8f", 0.0392, 0.1591, 0.3724], ["C", "8f", 0.0418, 0.3275, 0.3694], ["C", "8f", 0.0884, 0.4086, 0.5002], ["C", "8f", 0.1536, 0.3324, 0.0588], ["C", "8f", 0.2234, 0.2924, 0.3066], ["H", "4e", 0, 0.5426, 0.25], ["H", "4e", 0, 0.9442, 0.25], ["H", "8f", 0.0694, 0.0958, 0.47], ["H", "8f", 0.1047, 0.4057, 0.8459], ["H", "8f", 0.1898, 0.1921, 0.3357], ["H", "8f", 0.2296, 0.2531, 0.7416], ["H", "8f", 0.2388, 0.3703, 0.4079], ["O", "8f", 0.1009, 0.3445, 0.6305], ["O", "8f", 0.183, 0.3967, 0.1931], ["N", "8f", 0.1144, 0.4426, 0.9614], ["S", "8f", 0.1607, 0.1436, 1.0028]], "relaxed_in": "r²SCAN+rVV10", "starting_structure": "a measured one from the Crystallography Open Database"}, "values": {"filled_shells": {"C 2p": {"electrons_per_atom": 2.6, "centre_eV": -5.55, "lower_mark_eV": -10.0, "upper_mark_eV": -1.8}, "H 1s": {"electrons_per_atom": 0.6, "centre_eV": -6.07, "lower_mark_eV": -10.0, "upper_mark_eV": -3.2}, "O 2p": {"electrons_per_atom": 4.3, "centre_eV": -4.37, "lower_mark_eV": -8.0, "upper_mark_eV": -1.2}, "N 2p": {"electrons_per_atom": 3.7, "centre_eV": -6.38, "lower_mark_eV": -10.6, "upper_mark_eV": -1.6}, "S 3p": {"electrons_per_atom": 4.3, "centre_eV": -1.24, "lower_mark_eV": -5.2, "upper_mark_eV": -0.1}}, "shares_within_0.3_eV_of_the_valence_band_top_percent": {"S 3p": 88, "C 2p": 4, "O 2p": 4, "N 2p": 2, "the rest": 2}, "shares_within_0.3_eV_of_the_conduction_band_bottom_percent": {"C 2p": 67, "O 2p": 16, "S 3p": 11, "N 2p": 1, "H 1s": 1, "the rest": 4}, "shares_of_the_highest_filled_state_percent": {"S 3p": 88, "C 2p": 4, "O 2p": 4, "N 2p": 2, "the rest": 2}, "shares_of_the_lowest_empty_state_percent": {"C 2p": 71, "O 2p": 15, "S 3p": 8, "N 2p": 2, "H 1s": 1, "the rest": 4}}, "ground_state": {"method": "r²SCAN+rVV10", "program": "our DFT code", "energy_above_hull_meV_per_atom": 234, "magnetic_order": "none"}, "notes_on_the_results": {"notes": ["What a shell has below the lowest energy that is counted, as in the 2s bands of N, O and F, is left out, so its count can be short. That limit may run through a band here, so the marks and centres of N 2p may depend on it."]}, "run_times": {"this_property": ["Our DFT code, r²SCAN+rVV10 single point with density of states (64 atoms, 48 k-points, 448-point k-mesh for the density of states): 2.5 min on 16 vCPUs (AMD EPYC)."]}}